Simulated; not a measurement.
{"formula": "CaYAl4", "space_group": "F-43m", "property": "optical response and colour of a metal", "method": {"name": "r²SCAN", "program": "dft", "known_error": "In our tests on 21 metals, its reflectance near 633 nm missed the measured one by 4 percentage points in the median, but by 19 to 28 in copper, TiN and AuAl₂, and in an earlier test by 38 in VN."}, "notes": ["The spectrum is that of independent particles, without local fields or spin–orbit coupling. The free electrons' damping isn't calculated, but taken as 0.1 eV. The transitions between bands are smeared by 0.1 eV, and their lifetimes, which would smooth peaks and dips, are left out.", "A reflectance is a flat surface's at normal incidence, and the colour is that of its mirror reflection in daylight. They and ε are means over polarisations. The film is free-standing and has that mean ε, and the sunlight is AM1.5G. The sphere is far smaller than the wavelength, and a value for a range is a mean over photon energy.", "The lowest plasmon is taken as the first energy at which ε₁ rises through zero with an ε₂ under 2, or under 5 if that zero is sharp. The strongest peak of energy loss can lie far higher. Over 8 eV ε₁ often grazes zero, so the plasmon can be many eV wide, and another zero could have counted. Its energy hasn't been tested against measurement."], "values": {"unscreened_plasma_energy_of_free_electrons_eV": 4.38, "lowest_plasmon_eV": 13.82, "interband_onset_eV": null, "reflectance_percent": {"450 nm": 59, "550 nm": 61, "633 nm": 56, "650 nm": 55}, "permittivity_at_633_nm": {"ε1": 4.9, "ε2": 27}, "interband_ε2": {"0.5 eV": 94, "0.75 eV": 50, "1 eV": 27, "1.25 eV": 20, "1.5 eV": 17, "2 eV": 26, "3 eV": 14, "5 eV": 5.5}, "colour_CIELAB": {"L*": 82, "a*": -7, "b*": 1, "C*": 7}, "sunlight_absorbed_by_an_opaque_piece_percent": 39, "daylight_through_a_10_nm_film_percent": 15, "absorption_of_a_small_sphere_in_water_um2_per_um3": {"400 to 700 nm": 13, "700 to 1350 nm": 6.3}, "mean_interband_ε2_from_800_to_2500_nm": 36}, "structure": {"cell": {"a": 7.909}, "sites": [["Ca", "4a", 0, 0, 0], ["Y", "4c", 0.25, 0.25, 0.25], ["Al", "16e", 0.6247, 0.6247, 0.6247]], "relaxed_in": "r²SCAN", "starting_structure": "a calculated one, made by putting other elements into a structure from the Materials Project or the Crystallography Open Database and relaxing it with the learned potential PET-OMat"}, "ground_state": {"method": "r²SCAN", "program": "dft", "energy_above_hull_meV_per_atom": 17, "magnetic_order": "none"}, "notes_on_the_results": {"notes": ["The mean ε₁ first rises through zero at 1.50 eV, but with an ε₂ of 18 that is too damped to count as a plasmon. The lowest zero that is sharp, or has little loss, is the plasmon at 13.82 eV.", "Up to 8 eV, the mean ε₂ of the transitions between bands has a local peak of 31 at 2.2 eV. It is already over 1 at 0.3 eV, the lowest energy that is looked at, so no onset is given. A clear window, in which it stays under 1 just above the plasmon, is looked for only where the plasmon lies under 5 eV.", "Between 0.5 and 5 eV, a small sphere of it in water absorbs with its most prominent peak at 1.52 eV, where its cross-section for each volume is 8.8 μm² per μm³ and ε is 0.73 + 17i. By 5 eV that cross-section has risen further, to 71. The sphere's plasmon needs ε₁ near −3.5 and a small ε₂."]}, "run_times": {"this_property": ["r²SCAN single point with independent-particle optics (6 atoms, 8×8×8 k-mesh, 64 bands, k·p interpolation between the k-points): 35 s on 4 vCPUs (AMD EPYC)."]}}